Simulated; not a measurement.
{"formula": "RbBeGaBr4", "space_group": "P2_1/m", "property": "band gap", "method": {"name": "HSE06, without phonons or spin–orbit coupling, but for the values that name the coupling", "program": "dft", "known_error": "In our tests on 31 oxides and halides of Zn, Cd, Ga, In, Ge, Sn or Sb, HSE06's gap was nearly always narrower than the measured one, by 0.55 eV on average."}, "notes": ["HSE06's band edges were sought on its k-mesh, at points where the ground state's bands lie at or near their edges, and where its own levels pointed to a narrower gap. So a place that symmetry doesn't fix is usually taken from those bands, and is only rough.", "Coordinates of k are in the reciprocal axes of the conventional cell."], "values": {"band_gap_eV": 3.99, "gap_type": "indirect", "valence_top_at": "zone-boundary point k = (0.5, 0, 0)", "conduction_bottom_at": "near k = (0.49, 0.33, 0)", "least_direct_gap_eV": 4.04, "least_direct_gap_at": "near k = (0.5, 0.3, 0)", "band_gap_with_spin_orbit_eV": 3.97}, "structure": {"cell": {"a": 6.441, "b": 7.117, "c": 9.618, "beta": 111.95}, "sites": [["Rb", "2e", 0.1661, 0.25, 0.4052], ["Be", "2e", 0.6798, 0.25, 0.7891], ["Ga", "2e", 0.2964, 0.25, 0.9749], ["Br", "2e", 0.8739, 0.25, 0.0332], ["Br", "2e", 0.9076, 0.25, 0.668], ["Br", "4f", 0.5283, 0.4997, 0.2689]], "relaxed_in": "r²SCAN+rVV10", "starting_structure": "a calculated one from the Alexandria database"}, "ground_state": {"method": "r²SCAN+rVV10", "program": "dft", "energy_above_hull_meV_per_atom": 47, "band_gap_eV": 3.45, "magnetic_order": "none"}, "notes_on_the_results": {"notes": ["At their nearest, the two edges' k-points lie 0.30 Å⁻¹ apart.", "The gap with spin–orbit coupling is HSE06's, less the 0.02 eV that the coupling takes from the gap in r²SCAN on this structure."]}, "run_times": {"this_property": ["HSE06 single point with band energies (14 atoms, 18 k-points, bands at 7 k-points): 22 s on 16 vCPUs (Intel Xeon).", "r²SCAN single point, 2 runs (14 atoms): 9 s (24 k-points) and 28 s (96 k-points) on 4 vCPUs (Intel Xeon).", "r²SCAN single point with band energies, 2 runs (14 atoms, 24 k-points): 4 s (bands at 58 k-points) and 15 s (bands at 86 k-points) on 16 vCPUs.", "r²SCAN single point with band energies (14 atoms, 24 k-points, bands at 17 k-points): 18 s on 4 vCPUs (Intel Xeon).", "r²SCAN+SOC single point with band energies (14 atoms, 24 k-points, with a search for the band edges over many further k-points): 22 s on 16 vCPUs (Intel Xeon).", "Together these used 20 vCPU-minutes.", "Of these, the runs added for a study of the band edges with spin–orbit coupling (methods run: r²SCAN, r²SCAN+SOC) used 15 vCPU-minutes.", "A calculation may also rest on runs that weren't added for it."]}}